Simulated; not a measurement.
{"formula": "La6Al2C", "space_group": "Fm-3m", "property": "magnetic ground state among collinear orders", "method": {"name": "r²SCAN", "program": "dft", "known_error": "On metals with no moment on V to Ni or in an f shell in our tests, it told rightly whether a magnet has a net moment or is an antiferromagnet in 4 of 7, gave moments to 7 of 18 that have no magnetic order, and made weak magnets' moments several times too large. Its competing phases and elements may have used any of our builds. Put on one zero, their energies agreed within 0.13 meV per atom in nine of ten, but about one magnetic run in fifty ended in another state."}, "notes": ["The moments are spins alone, and a site's is that within a sphere whose radius is about 0.4 of its atom's shortest bond."], "caution": "Some of these results are doubtful; see the notes after them.", "values": {"magnetic_order": "antiferromagnetic", "kind_of_order_is_decided_in_this_method": true, "net_moment_μB_per_formula_unit": 0.0, "site_moments_μB": {"La": [0.04, -0.04]}, "list_of_orders": [{"order": "the ground state's order (spins opposed in half of the La–La pairs at 3.54 Å)", "energy_meV_per_magnetic_atom": -3.0}, {"order": "parallel spins", "energy_meV_per_magnetic_atom": 0}, {"order": "spins opposed in 2/3 of the La–La pairs at 3.54 Å", "energy_meV_per_magnetic_atom": 1.1}]}, "structure": {"cell": {"a": 10.198}, "sites": [["La", "24e", 0.2458, 0, 0], ["Al", "8c", 0.25, 0.25, 0.25], ["C", "4a", 0, 0, 0]], "relaxed_in": "r²SCAN", "starting_structure": "a calculated one from the Alexandria database"}, "ground_state": {"method": "r²SCAN", "program": "dft", "energy_above_hull_meV_per_atom": null}, "notes_on_the_results": {"notes": ["By their coarse meshes of k-points, the list's energies can be several meV off.", "Spins are opposed in half of the La–La pairs at 3.54 Å and in none at 3.67 Å. Each spin is spread over several atoms or lies between them. The spin density's absolute value adds up to 1.03 μB per formula unit, and the moments within atomic spheres, without their signs, to 0.24. The state that counts as parallel spins has a net moment of 1.20 μB per formula unit. DFT often gives a metal weak moments that the real one lacks, so this one's may not be real.", "This is the lowest state found from six collinear starts. The list's distances and energies, per La, are from rougher runs with fewer k-points, on the structure relaxed from parallel spins. With the full k-points, and relaxed only where that promised a gain, this state lies 3.7 meV per La below parallel spins. Relaxing this order promised next to no gain, so its structure is the one to which the parallel start relaxed. Most of the moment lies outside the spheres of the atoms that count as magnetic, so these energies aren't couplings between those atoms' spins. The list leaves out the starts that lost their opposed spins, or that were compared only on other k-points."]}}